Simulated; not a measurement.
{"formula": "Cu2GeS3", "space_group": "Cc", "property": "the gap and the moments in HISS, a hybrid with two range separations", "method": {"name": "a middle-range hybrid, starting from the crystal as relaxed in r²SCAN", "program": "dft", "run_in": "HISS", "in_general": "HISS has exact exchange only at middle range (Lucero et al., 2012). Spin–orbit coupling and zero-point motion are left out. Allowing for those, in our tests it usually beat HSE06 in main-group semiconductors above 1.5 eV (tetrahedral ones mostly within 0.3), copper and silver halides, and wide-gap ionic crystals, though there it stays too narrow. Narrower gaps were too wide, and transition-metal oxides' by up to 3 eV. The DFT code gives the levels and the moments, and our own scripts find the band edges among them.", "caveats": ["The authors of HISS fitted its three parameters partly to the band gaps of a small set of solids, and this crystal may have been among them."]}, "notes": ["The DFT code calculated the crystal as relaxed in r²SCAN, with no atom moved, in HISS, which has exact exchange only at middle range, on PBE: at most 36%, where two electrons are 0.8 Å apart, and none where they meet or are far apart."], "values": {"band_gap_by_HISS_in_eV": 1.67, "excess_of_the_least_direct_gap_over_the_band_gap_by_HISS_in_eV": 0}, "structure": {"cell": {"a": 6.423, "b": 11.211, "c": 6.443, "beta": 109.05}, "sites": [["Cu", "4a", 0, 0.0848, 0], ["Cu", "4a", 0.0043, 0.2521, 0.4993], ["Ge", "4a", 0.02, 0.4126, 0.0186], ["S", "4a", 0.3796, 0.0824, 0.1328], ["S", "4a", 0.3807, 0.2471, 0.6259], ["S", "4a", 0.384, 0.4155, 0.1243]], "relaxed_in": "r²SCAN", "starting_structure": "a calculated one from the Materials Project"}, "notes_on_the_results": {"notes": ["Band gap (HISS): 1.67 eV, direct, at Γ. r²SCAN's own gap is 0.43 eV, and direct."]}, "run_times": {"this_calculation": ["HISS single point with band energies (12 atoms, 80 k-points, bands at 5 k-points): 3.3 min on 16 vCPUs (AMD EPYC)."]}}